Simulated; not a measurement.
{"formula": "AuZn5", "space_group": "Cm", "property": "Mössbauer parameters", "of": {"nucleus": "197Au"}, "method": {"name": "r²SCAN", "program": "dft", "known_error": "Those of linear gold(I) were 11 to 38% too small, and those of square-planar gold(III) up to 1.9 mm/s off, most of all where the measured one is near zero."}, "notes": ["Spin–orbit coupling is left out, which can move the gradients at and beside Au. In our tests it moved some heavy elements' by next to nothing, and Bi's in Bi₂Se₃ by over half."], "caution": "The crystal's structure or ground state is in some doubt; see the notes after the results.", "values": {"sites": {"Au": {"isomer_shift_mm_per_s": null, "quadrupole_splitting_mm_per_s": 0.58, "Vzz_1e21_V_per_m2": 5.33, "asymmetry": 0.39, "Vzz_axis": "at 56° to its shortest bond (to Zn)"}}}, "structure": {"cell": {"a": 9.839, "b": 2.845, "c": 6.45, "beta": 102.65}, "sites": [["Au", "2a", 0, 0, 0], ["Zn", "2a", 0.0581, 0, 0.6081], ["Zn", "2a", 0.334, 0, 0.6674], ["Zn", "2a", 0.3925, 0, 0.288], ["Zn", "2a", 0.6723, 0, 0.3392], ["Zn", "2a", 0.723, 0, 0.9448]], "relaxed_in": "r²SCAN", "starting_structure": "a calculated one from the Alexandria database"}, "ground_state": {"method": "r²SCAN", "program": "dft", "energy_above_hull_meV_per_atom": 31, "magnetic_order": "none"}, "notes_on_the_results": {"notes": ["The parameters are for atoms at rest. Velocities are for the γ ray of 77.3 keV. The splitting has the sign of eQVzz, for the ground level's tabulated quadrupole moment Q of +547 mb (Stone, IAEA, INDC(NDS)-0833, 2021).", "At Au the isomer shift comes out as +1.58 mm/s.", "At Au, a coarser mesh of k-points changes the quadrupole splitting by 0.04 mm/s.", "By Löwdin's projections in the DFT code, Au's d orbitals hold 9.77 electrons, and dxy + dx²−y² − (dxz + dyz)/2 − dz² is 0.00, with z along the axis of Vzz. These counts move charge from anions to cations, so they compare only between sites with like neighbours, and to about 0.03 electron. A positive imbalance makes Vzz more positive, but uneven p orbitals, which aren't counted, often outweigh it.", "The isomer shift is against a source in Pt, from the density at the nucleus by a straight line that is fitted to the measured shifts of 12 sites. It misses those by nearly a fifth of their range, so the shift isn't given as a value.", "The remaining notes are on the crystal's structure and ground state.", "Another structure of this formula, one from Alexandria in space group P-62m, lies 29 meV per atom below the crystal."]}, "run_times": {"this_property": ["r²SCAN single point with electric field gradients (6 atoms, 5,400 k-points): 31 s on 16 vCPUs (Intel Xeon).", "r²SCAN single point with electric field gradients on a coarser k-mesh as a check (6 atoms, 2,400 k-points): 90 s on 4 vCPUs (Intel Xeon).", "r²SCAN single point (6 atoms, 960 k-points): 72 s on 4 vCPUs (Intel Xeon).", "Together these used 19 vCPU-minutes."]}}